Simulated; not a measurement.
{"series": "Binding of S₂O₃²⁻, to give Au(I) with n × thiosulfate, at a net charge of +1 − 2n", "what_changes": "the number of ligands, n", "about": "These values are gathered from the members' own records, and the series may have further members that aren't given here. A pair of members is compared in the methods that have both. The methods disagree on it if two put it in opposite orders, each by more than any stated margin, and it's otherwise too close to tell if one is within that margin. Signs are counted likewise. A percentage is null where the mean size is within the margin. Agreement between methods doesn't show that they're right.", "quantities": [{"quantity": "log₁₀ K of binding, with 12 outer waters", "methods_and_checks": ["Single points in def2-TZVPD and SMD water, with any CCSD(T) in a local approximation (DLPNO) and near its basis limit, on B3LYP-D4's structures and vibrations of the lowest forms that a learned potential proposed, at 25 °C. Any CCSD(T) has ωB97M-V's outer waters. All methods share their arrangements, which scatter by about 6 kJ/mol a solute, so small differences between members may be chance. Against 553 binding constants that were measured, or follow from measured constants, ωB97M-V's values with 12 outer waters were 2.5 powers of ten off on average (50% of their mean size), with a mean error of +1.8. The other methods' average misses were: PBE0-D3(BJ) 3.3, r²SCAN-D4 2.9, CCSD(T) 2.5 (on 131). Between like-charged cases that differ only in the ion or the ligand, the 2741 changes were off by 67% of their measured mean size, and 92% of the 1754 of a power of ten or more had the right sign. Within one oxidation state, the 2708 changes were off by 67% of their measured mean size, and 92% of the 1736 of a power of ten or more had the right sign. The check of ωB97M-V, whose marks were 2 powers of ten, 50% and 85%, was missed."], "members": [{"member": "n = 1", "note": "[Au(H₂O)₂]⁺ + S₂O₃²⁻ ⇌ [Au(S₂O₃)(H₂O)]⁻ + H₂O.", "ωB97M-V": 18.3, "PBE0-D3(BJ)": 19.8, "r²SCAN-D4": 19.6, "CCSD(T)": 22.1}, {"member": "n = 2", "note": "[Au(S₂O₃)(H₂O)]⁻ + S₂O₃²⁻ ⇌ [Au(S₂O₃)₂]³⁻ + H₂O.", "ωB97M-V": 10.6, "PBE0-D3(BJ)": 11.4, "r²SCAN-D4": 9.9}], "agreement": {"margin": 0.5, "all methods": {"on_each_member's_sign": {"agree": 2, "disagree": 0}, "on_each_pair's_order": {"agree": 1, "disagree": 0}}, "PBE0-D3(BJ) against ωB97M-V": {"on_each_member's_sign": {"agree": 2, "disagree": 0}, "on_each_pair's_order": {"agree": 1, "disagree": 0}, "mean_difference": 1.15, "mean_absolute_difference_as_percent_of_the_mean_size": 8.0, "mean_absolute_difference_in_changes_between_members_as_percent_of_their_mean_size": 9.1}, "r²SCAN-D4 against ωB97M-V": {"on_each_member's_sign": {"agree": 2, "disagree": 0}, "on_each_pair's_order": {"agree": 1, "disagree": 0}, "mean_difference": 0.3, "mean_absolute_difference_as_percent_of_the_mean_size": 6.9, "mean_absolute_difference_in_changes_between_members_as_percent_of_their_mean_size": 26.0}}}, {"quantity": "log₁₀ K of binding, with no outer waters", "methods_and_checks": ["Single points in def2-TZVPD and SMD water, with any CCSD(T) in a local approximation (DLPNO) and near its basis limit, on B3LYP-D4's structures and vibrations of the lowest forms that a learned potential proposed, at 25 °C. Each species' form was chosen by ωB97M-V, allowing for outer waters, and so needn't be its lowest without them, or in another method. Against 553 binding constants that were measured, or follow from measured constants, ωB97M-V's values with no outer waters were 9.3 powers of ten off on average (185% of their mean size), with a mean error of +9.3. The other methods' average misses were: PBE0-D3(BJ) 10.0, r²SCAN-D4 10.1, LC-ωPBE-D3(BJ) 10.4, CCSD(T) 9.1 (on 188). Between like-charged cases that differ only in the ion or the ligand, the 2741 changes were off by 121% of their measured mean size, and 93% of the 1754 of a power of ten or more had the right sign. Within one oxidation state, the 2708 changes were off by 120% of their measured mean size, and 93% of the 1736 of a power of ten or more had the right sign. The check of ωB97M-V, whose marks were 2 powers of ten, 50% and 85%, was missed."], "members": [{"member": "n = 1", "note": "[Au(H₂O)₂]⁺ + S₂O₃²⁻ ⇌ [Au(S₂O₃)(H₂O)]⁻ + H₂O.", "ωB97M-V": 25.1, "PBE0-D3(BJ)": 28.4, "r²SCAN-D4": 29.4, "LC-ωPBE-D3(BJ)": 26.1, "CCSD(T)": 28.8}, {"member": "n = 2", "note": "[Au(S₂O₃)(H₂O)]⁻ + S₂O₃²⁻ ⇌ [Au(S₂O₃)₂]³⁻ + H₂O.", "ωB97M-V": 16.9, "PBE0-D3(BJ)": 19.0, "r²SCAN-D4": 19.1, "LC-ωPBE-D3(BJ)": 18.5}], "agreement": {"margin": 0.5, "all methods": {"on_each_member's_sign": {"agree": 2, "disagree": 0}, "on_each_pair's_order": {"agree": 1, "disagree": 0}}, "PBE0-D3(BJ) against ωB97M-V": {"on_each_member's_sign": {"agree": 2, "disagree": 0}, "on_each_pair's_order": {"agree": 1, "disagree": 0}, "mean_difference": 2.7, "mean_absolute_difference_as_percent_of_the_mean_size": 12.9, "mean_absolute_difference_in_changes_between_members_as_percent_of_their_mean_size": 14.6}, "r²SCAN-D4 against ωB97M-V": {"on_each_member's_sign": {"agree": 2, "disagree": 0}, "on_each_pair's_order": {"agree": 1, "disagree": 0}, "mean_difference": 3.25, "mean_absolute_difference_as_percent_of_the_mean_size": 15.5, "mean_absolute_difference_in_changes_between_members_as_percent_of_their_mean_size": 25.6}, "LC-ωPBE-D3(BJ) against ωB97M-V": {"on_each_member's_sign": {"agree": 2, "disagree": 0}, "on_each_pair's_order": {"agree": 1, "disagree": 0}, "mean_difference": 1.3, "mean_absolute_difference_as_percent_of_the_mean_size": 6.2, "mean_absolute_difference_in_changes_between_members_as_percent_of_their_mean_size": 7.3}}}, {"quantity": "the product's shortest bond from the centre to that ligand, in Å", "methods_and_checks": ["B3LYP-D4 in C-PCM water, with no outer waters. Each species' form was chosen by ωB97M-V, allowing for outer waters, and so needn't be its lowest without them, or in another method."], "members": [{"member": "n = 1", "note": "In [Au(S₂O₃)(H₂O)]⁻.", "B3LYP-D4": 2.272}, {"member": "n = 2", "note": "In [Au(S₂O₃)₂]³⁻.", "B3LYP-D4": 2.33}]}]}